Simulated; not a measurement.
{"series": "Capture at the levels of Zn_Ti in tetragonal SrTiO₃", "what_changes": "the charge", "about": "These values are gathered from the members' own records, and the series may have further members that aren't given here. A pair of members is compared in the methods that have both. The methods disagree on it if two put it in opposite orders, each by more than any stated margin, and it's otherwise too close to tell if one is within that margin. Signs are counted likewise. A percentage is null where the mean size is within the margin. Agreement between methods doesn't show that they're right.", "quantities": [{"quantity": "the level above the valence band, in eV", "methods_and_checks": ["DFT, in supercells of 120 to 224 sites, with the screened hybrid HSE06, r²SCAN with 1/ε∞ of exact exchange (DD-r²SCAN), the middle-range hybrid HISS and plain r²SCAN. Each has its own band edges and its own curves, along the line between the two charges' minima. A small v is a vacancy. HSE06's levels passed their lab check, missing 55 measured ones, mostly in Si, Ge and GaN, by 0.13 eV on average (10% of the gap), while HISS's and r²SCAN's failed it. HSE06's differences within a host missed by 0.14 eV, nearly their own mean size, its only three in oxides were about 0.4 eV too shallow, and no gate oxide or silicon nitride was checked."], "members": [{"member": "(0/-1)", "note": "-1 is never the stable charge. Its own record has further notes.", "HSE06": 1.23, "DD-r²SCAN": 1.18, "HISS": 1.71}, {"member": "(-1/-2)", "note": "-1 is never the stable charge. Its own record has further notes.", "DD-r²SCAN": 0.52, "HISS": 0.7}]}, {"quantity": "the mean of the two charges' relaxation energies, in eV", "methods_and_checks": ["DFT, in supercells of 120 to 224 sites, with the screened hybrid HSE06, r²SCAN with 1/ε∞ of exact exchange (DD-r²SCAN), the middle-range hybrid HISS and plain r²SCAN. Each has its own band edges and its own curves, along the line between the two charges' minima. A small v is a vacancy. These missed their lab check: 20 in HSE06, mostly in GaN, were too large by 0.17 eV on average (53% of their mean), as an offset and not a factor, though changes within a host were good to 28%."], "members": [{"member": "(0/-1)", "note": "-1 is never the stable charge. Its own record has further notes. HSE06's, DD-r²SCAN's and HISS's rest on an extended curve. In HSE06, DD-r²SCAN and HISS the relaxation energy of Zn_Ti(0) is from a calculated point that the curves leave out, where the carrier has partly spread.", "HSE06": 3.16, "DD-r²SCAN": 3.09, "HISS": 3.89}, {"member": "(-1/-2)", "note": "-1 is never the stable charge. Its own record has further notes. HSE06's, DD-r²SCAN's and HISS's rest on an extended curve.", "HSE06": 1.3, "DD-r²SCAN": 1.29, "HISS": 1.41}], "agreement": {"margin": 0.03, "all methods": {"on_each_member's_sign": {"disagree": 0}, "on_each_pair's_order": {"disagree": 0}}, "DD-r²SCAN against HSE06": {"on_each_member's_sign": {"disagree": 0}, "on_each_pair's_order": {"disagree": 0}, "mean_difference": -0.04, "mean_absolute_difference_as_percent_of_the_mean_size": 1.8, "mean_absolute_difference_in_changes_between_members_as_percent_of_their_mean_size": 3.2}, "HISS against HSE06": {"on_each_member's_sign": {"disagree": 0}, "on_each_pair's_order": {"disagree": 0}, "mean_absolute_difference_as_percent_of_the_mean_size": 18.8, "mean_absolute_difference_in_changes_between_members_as_percent_of_their_mean_size": 33.3}}}, {"quantity": "the classical barrier to capturing an electron, in eV, where the level is in the gap and the curves give one under 2.5", "methods_and_checks": ["DFT, in supercells of 120 to 224 sites, with the screened hybrid HSE06, r²SCAN with 1/ε∞ of exact exchange (DD-r²SCAN), the middle-range hybrid HISS and plain r²SCAN. Each has its own band edges and its own curves, along the line between the two charges' minima. A small v is a vacancy. These missed their lab check: half of 16 in HSE06 were 0.12 to 2.3 eV where the measured activation energy is under 0.09, so a high one doesn't show that the real capture is slow."], "members": [{"member": "(0/-1)", "note": "-1 is never the stable charge. Its own record has further notes. HSE06's, DD-r²SCAN's and HISS's rest on an extended curve."}, {"member": "(-1/-2)", "note": "-1 is never the stable charge. Its own record has further notes."}]}, {"quantity": "the classical barrier to capturing a hole, in eV, where the level is in the gap and the curves give one under 2.5", "methods_and_checks": ["DFT, in supercells of 120 to 224 sites, with the screened hybrid HSE06, r²SCAN with 1/ε∞ of exact exchange (DD-r²SCAN), the middle-range hybrid HISS and plain r²SCAN. Each has its own band edges and its own curves, along the line between the two charges' minima. A small v is a vacancy. These missed their lab check: half of 16 in HSE06 were 0.12 to 2.3 eV where the measured activation energy is under 0.09, so a high one doesn't show that the real capture is slow."], "members": [{"member": "(0/-1)", "note": "-1 is never the stable charge. Its own record has further notes."}, {"member": "(-1/-2)", "note": "-1 is never the stable charge. Its own record has further notes. HSE06's and DD-r²SCAN's rest on an extended curve.", "HISS": 0.09}]}]}